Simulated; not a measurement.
{"formula": "Ni3VSe3S", "space_group": "R3m", "property": "band gap", "method": {"name": "HSE06, without phonons or spin–orbit coupling", "program": "dft", "known_error": "In our tests on 44 magnetic insulators of 3d metals, HSE06 missed the measured gap, mostly an edge of absorption, by 0.7 eV on average, and was usually too wide."}, "notes": ["The least direct gap is taken within one spin.", "HSE06 can open a false gap in a magnetic chalcogenide, pnictide or intermetallic compound of V, Cr, Fe, Co or Ni that is really a metal, or make a real gap far too wide: in one of our tests three times the measured one.", "Coordinates of k are in the reciprocal axes of the conventional cell.", "The remaining notes are on the crystal's structure and ground state.", "Without a U, r²SCAN can turn an insulating sulfide or selenide with moments into a metal, as r²SCAN did GaV₄S₈ in our tests, though most such metals had no gap in HSE06 either.", "r²SCAN can give a metal moments that are too large, or that the real one lacks, and can choose the wrong order."], "structure": {"cell": {"a": 7.578, "c": 9.413}, "sites": [["Ni", "9b", 0.1626, 0.8374, 0], ["V", "3a", 0, 0, 0.1703], ["Se", "9b", 0.1685, 0.8315, 0.2509], ["S", "3a", 0, 0, 0.9364]], "relaxed_in": "r²SCAN", "starting_structure": "a calculated one from the Open Quantum Materials Database"}, "values": {"band_gap_eV": 1.38, "gap_type": "between opposite spins", "valence_top_at": "zone-boundary point k = (0, 0, 1.5)", "conduction_bottom_at": "near k = (0.33, 0.17, 0.67)", "least_direct_gap_eV": 1.39, "least_direct_gap_at": "zone-boundary point k = (0.5, 0, 0.5)", "sizes_of_the_largest_moments_within_atomic_spheres_μB": {"Ni": 0.94, "V": 0.13}}, "ground_state": {"method": "r²SCAN", "program": "dft", "energy_above_hull_meV_per_atom": 18, "band_gap_eV": 0.0, "magnetic_order": "ferromagnetic"}, "notes_on_the_results": {"notes": ["The valence top is in the majority spin, and the conduction bottom in the other.", "HSE06 was started in more than one way, since it can stay in whichever state of an open shell it begins with.", "The run that is given began from a filling of the orbitals that a search in PBEsol+U had found, with a U on the d or f orbitals in its semilocal first stage alone.", "It ends 7.1 meV per atom below the state that HSE06 reaches from r²SCAN's moments alone, on the same structure.", "Its orbitals have less symmetry than the structure, which wasn't relaxed in that state.", "A distortion would probably widen the gap, and an edge may lie at only some of the k-points that the structure makes equivalent.", "HSE06's band edges weren't sought beyond its k-mesh and the semilocal bands' valleys, so the gap may be narrower.", "The structure was relaxed as a metal's, since r²SCAN leaves it no gap."]}, "run_times": {"this_property": ["HSE06 single point with band energies (8 atoms, 108 k-points, bands at 12 k-points, spin-polarised): 2.0 min on 16 vCPUs (AMD EPYC).", "PBEsol+U single point (8 atoms, 3×3×3 k-mesh, spin-polarised): 15 s on 4 vCPUs (Intel Xeon).", "PBEsol+U single point (8 atoms, 3×3×3 k-mesh, spin-polarised): 5 s on 16 vCPUs (Intel Xeon).", "PBEsol+U search for the lowest filling of the orbitals (8 atoms, 3×3×3 k-mesh, spin-polarised, light settings): 5.2 min on 4 vCPUs (Intel Xeon).", "HSE06 single point with band energies, 3 runs (8 atoms, 108 k-points, spin-polarised): from 12 min (bands at 9 k-points) to 20 min (bands at 12 k-points) on 16 vCPUs (Intel Xeon), summing to 46 min.", "Together these used 13 vCPU-hours."]}}